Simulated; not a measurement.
{"material": "amorphous SiO₂/largely crystalline HfO₂ with an oxide layer of 50% Al and 50% Be, at 3.6×10¹⁴ cations/cm²", "family": "thinner and thicker dipole layers between amorphous silica and largely crystalline hafnia", "design": {"dopant": "Be", "codopant": "Al", "share": 50, "cations": 4}, "added_cations_1e14_per_cm2": {"Al": 1.81, "Be": 1.81}, "method": "Learned potentials made this structure. NEP89 quenched the two films, and PET-MAD relaxed them, and then, with every mass set to 25 u, melted the middle of the stack at 5000 K, held it at 3200 K for 4.5 ps, cooled it to 1400 K in 9 ps and then to 100 K, and relaxed it. r²SCAN at 500 eV (PAW, Γ point, dipole correction) then relaxed it for up to 12 steps, towards 0.12 eV/Å. Atoms tagged 0 stayed where the potentials put them, and those tagged 2 moved as one body. The undoped stacks' and crystalline oxides' values were calculated beforehand in the DFT code, with the same PAW files. A threshold shift is the vacuum step of a blank, which is the same stack with a layer of HfO₂, less this stack's. The blank's layer has as many cations as this one. What HSE06 adds to the blank is taken from a blank with eight. No cell was tested for whether bonds still join the silica to the hafnia.", "check_against_measurements": "At this dose the method failed its check. With La, Al and Y, mean shifts from the blank were 0.165 V off, where predicting no shift gives 0.166, though the three came out in the measured order. From the stack with no layer, which wasn't the check's zero, they were 0.05 V off. The measured values were interpolated or scaled from other doses, and the other elements and quantities are unchecked at this one. Measured with Al alone, in other stacks: +40 mV for each 10¹⁴/cm² (Suarez-Segovia et al., IEEE Electron Device Letters), and +0.12 V for 0.56 nm of its oxide (Zheng et al., IEEE Transactions on Electron Devices, 2022). No measured shift was compared for Be.", "limits": "There is no silicon channel, gate metal or fixed charge, and the layer was put at the interface by hand. The potentials have no explicit long-range electrostatics. PET-MAD's energies favour large dipoles more than r²SCAN's do, so it probably exaggerates differences between layers. The slab's free faces can set its gap. The melt's height is fixed by an assumed volume for each oxide, which the added thickness mostly repeats.", "note": "This is one small glass. Its step scatters from glass to glass by 0.6 to 1.2 V, depending on the layer, so only the mean of many is a prediction. A state's shares are as the DFT code divides it among the atoms, and another division would give other shares.", "zero_of_the_shifts": "The blank only adds HfO₂ to HfO₂, which should shift nothing, yet its vacuum step lies 0.21 ± 0.05 V from that of the stack with no layer, for an unknown cause. So the zero of these shifts is unsure by about that much, and those from the blank were mostly more negative than the measured ones.", "threshold_shift_of_all_cells_V": {"mean": 0.135, "standard_error": 0.071, "cells": 126, "mean_from_the_stack_with_no_layer": 0.341}, "r2SCAN": {"vacuum_step_hafnia_less_silica_eV": -2.515, "slab_gap_eV": 3.705, "highest_filled_state_shares": {"Si": 0.04, "O": 0.94, "Hf": 0.0, "Be": 0.02, "Al": 0.0}, "lowest_empty_state_shares": {"Si": 0.0, "O": 0.39, "Hf": 0.61, "Be": 0.0, "Al": 0.0}, "threshold_shift_V": 0.691, "largest_force_left_eV_per_angstrom": 0.198, "dopants": {"Al": {"effective_coordination_number": 3.84, "oxygen_bond_angstrom": 1.757, "share_of_its_oxygens_on_Si": 0.62, "share_of_its_oxygens_on_Hf": 0.62}, "Be": {"effective_coordination_number": 2.6, "oxygen_bond_angstrom": 1.524, "share_of_its_oxygens_on_Si": 1.0, "share_of_its_oxygens_on_Hf": 0.0}}, "Si_O_Si_bridges": 41, "oxygens_on_one_Si": 14, "O_O_bonds": 0}, "structure_from_the_learned_potentials": {"cell_angstrom": [10.5, 10.5, 27.0], "elements": "Si O Si O O O O O O Si O O Si O O O Si O O O Si O O O Si O O O O O Si O Si Si Si Si Si Si O O O O O Si Si O O O Si O O Si O Si Si O O Si O Si O O O O Si O O O O O Si O O Hf O O O O O O O O Hf Hf O Hf O O Hf O O O O O O O O O Hf Hf Hf Hf Hf Hf Hf O Hf O O O O O Hf Hf Hf Hf O O O Hf O O O Hf O O O Hf O O O O O Hf Hf O O O O Hf O Hf O O Be O O O Be Al Al O O", "tags": "001010011000010001111111000001010000111000110110110101100110010001101110211221221112112121212112221212111221111211212211222211222212122112121221111111111", "positions_angstrom": [[4.132, 8.754, 5.736], [2.688, 8.373, 5.035], [0.284, 3.062, 11.041], [7.721, 10.191, 6.098], [7.038, 9.028, 11.955], [3.812, 10.216, 6.344], [1.936, 1.716, 5.855], [4.017, 3.065, 9.996], [3.74, 0.468, 10.357], [5.612, 3.394, 6.448], [0.353, 2.418, 7.945], [10.269, 0.332, 6.451], [8.254, 7.881, 8.272], [4.698, 2.737, 13.967], [8.756, 3.938, 7.707], [3.432, 5.638, 8.155], [9.342, 2.672, 8.538], [4.516, 4.738, 12.389], [0.686, 7.54, 11.947], [5.721, 1.083, 12.116], [1.76, 7.353, 13.228], [6.366, 4.15, 10.784], [2.201, 5.903, 12.56], [1.488, 6.218, 9.769], [0.407, 1.832, 6.406], [3.043, 1.366, 8.124], [9.001, 9.326, 8.255], [4.945, 4.82, 6.025], [0.233, 7.231, 5.356], [1.575, 2.286, 10.341], [9.237, 6.753, 5.795], [3.383, 8.013, 9.545], [8.638, 3.799, 6.08], [2.546, 6.866, 8.78], [3.883, 5.871, 6.6], [1.753, 7.31, 5.882], [1.123, 6.056, 11.318], [5.434, 0.558, 10.654], [4.3, 0.12, 14.011], [9.83, 2.774, 5.579], [2.514, 5.866, 5.704], [5.71, 3.415, 8.053], [9.471, 2.802, 10.118], [3.699, 3.949, 13.538], [7.04, 8.724, 5.878], [5.832, 3.519, 16.747], [6.657, 1.265, 14.571], [8.46, 1.379, 8.06], [5.621, 3.19, 9.666], [10.476, 2.492, 12.515], [4.424, 7.41, 6.625], [7.074, 7.805, 12.95], [5.634, 8.903, 5.074], [6.094, 4.973, 12.242], [5.319, 1.288, 13.673], [9.16, 6.843, 7.418], [8.917, 5.226, 5.367], [2.988, 1.85, 9.685], [7.782, 7.615, 9.755], [3.354, 1.25, 6.556], [6.888, 8.104, 7.4], [6.083, 8.132, 14.275], [7.098, 3.296, 5.783], [4.581, 2.198, 6.044], [8.854, 0.055, 7.21], [2.388, 3.157, 12.99], [6.166, 1.648, 9.734], [1.863, 7.658, 7.502], [5.626, 9.549, 10.036], [6.791, 4.645, 13.751], [0.962, 2.905, 13.745], [8.114, 7.74, 5.132], [9.205, 1.389, 21.911], [6.884, 1.603, 16.462], [8.396, 4.892, 18.258], [6.396, 1.387, 21.961], [9.206, 4.892, 21.909], [7.959, 8.237, 18.232], [1.466, 3.138, 20.15], [3.961, 8.388, 21.912], [5.374, 8.442, 18.233], [0.701, 3.469, 17.278], [1.328, 8.201, 16.687], [0.0, 10.136, 21.538], [8.269, 3.225, 16.136], [4.178, 2.982, 17.805], [3.956, 1.394, 21.907], [3.264, 4.874, 18.155], [7.833, 1.389, 20.438], [8.007, 1.465, 18.284], [3.997, 6.637, 19.952], [2.77, 8.328, 18.335], [9.212, 8.39, 21.912], [3.422, 4.915, 14.783], [9.878, 8.898, 15.999], [3.953, 4.892, 21.913], [6.395, 4.887, 21.962], [3.991, 3.145, 19.952], [7.016, 4.846, 15.702], [5.25, 6.638, 21.538], [6.53, 8.26, 16.533], [2.585, 4.89, 20.436], [9.38, 3.062, 17.836], [9.311, 6.698, 17.884], [4.135, 6.76, 17.812], [6.716, 3.139, 20.149], [0.003, 6.638, 21.534], [0.671, 4.238, 14.631], [7.5, 10.086, 16.524], [10.312, 1.089, 17.495], [0.795, 7.386, 14.574], [9.242, 3.137, 19.955], [1.896, 4.852, 16.103], [1.533, 1.514, 16.573], [7.833, 4.889, 20.438], [3.96, 10.002, 17.774], [9.245, 10.137, 19.954], [1.146, 4.889, 21.959], [8.29, 6.655, 15.989], [9.186, 9.942, 17.737], [1.146, 1.387, 21.965], [6.402, 8.39, 21.964], [6.719, 10.138, 20.146], [5.246, 3.139, 21.536], [6.463, 6.534, 12.092], [2.225, 10.069, 16.529], [6.721, 6.64, 20.151], [5.253, 10.137, 21.536], [1.469, 10.139, 20.15], [3.996, 10.135, 19.955], [0.065, 8.44, 18.283], [9.246, 6.64, 19.952], [5.192, 1.124, 17.449], [2.588, 8.39, 20.438], [2.582, 1.389, 20.439], [2.841, 1.367, 18.34], [2.948, 2.954, 16.297], [1.472, 6.64, 20.144], [2.792, 6.793, 16.353], [10.496, 3.137, 21.538], [3.045, 8.228, 13.557], [7.838, 8.389, 20.439], [1.153, 8.387, 21.961], [0.433, 6.21, 16.92], [6.912, 8.605, 10.512], [5.794, 6.273, 16.681], [8.546, 7.501, 13.489], [0.963, 1.621, 14.725], [4.097, 9.243, 9.82], [4.423, 8.944, 14.315], [9.523, 7.581, 14.852], [0.309, 4.67, 11.246], [4.621, 8.965, 16.079]]}, "structure_after_r2SCAN": {"cell_angstrom": [10.5, 10.5, 27.0], "elements": "Si O Si O O O O O O Si O O Si O O O Si O O O Si O O O Si O O O O O Si O Si Si Si Si Si Si O O O O O Si Si O O O Si O O Si O Si Si O O Si O Si O O O O Si O O O O O Si O O Hf O O O O O O O O Hf Hf O Hf O O Hf O O O O O O O O O Hf Hf Hf Hf Hf Hf Hf O Hf O O O O O Hf Hf Hf Hf O O O Hf O O O Hf O O O Hf O O O O O Hf Hf O O O O Hf O Hf O O Be O O O Be Al Al O O", "tags": "001010011000010001111111000001010000111000110110110101100110010001101110211221221112112121212112221212111221111211212211222211222212122112121221111111111", "positions_angstrom": [[4.132, 8.754, 5.736], [2.688, 8.373, 5.035], [0.305, 2.674, 11.033], [7.721, 10.191, 6.098], [6.884, 8.238, 12.143], [3.812, 10.216, 6.344], [1.936, 1.716, 5.855], [4.043, 2.846, 10.007], [3.827, 0.25, 10.334], [5.612, 3.394, 6.448], [0.353, 2.418, 7.945], [10.269, 0.332, 6.451], [8.254, 7.881, 8.272], [4.705, 1.639, 14.127], [8.756, 3.938, 7.707], [3.432, 5.638, 8.155], [9.342, 2.672, 8.538], [4.604, 3.677, 12.529], [0.721, 6.905, 12.201], [5.985, 0.731, 12.046], [1.812, 6.522, 13.399], [6.462, 3.607, 10.795], [2.488, 5.391, 12.41], [1.505, 6.114, 9.766], [0.407, 1.832, 6.406], [3.043, 1.366, 8.124], [9.001, 9.326, 8.255], [4.945, 4.82, 6.025], [0.233, 7.231, 5.356], [1.58, 1.903, 10.337], [9.237, 6.753, 5.795], [3.338, 7.948, 9.633], [8.638, 3.799, 6.08], [2.546, 6.866, 8.78], [3.883, 5.871, 6.6], [1.753, 7.31, 5.882], [1.296, 5.651, 11.278], [5.532, 0.313, 10.582], [4.51, -0.922, 13.43], [9.83, 2.774, 5.579], [2.514, 5.866, 5.704], [5.71, 3.415, 8.053], [9.46, 2.642, 10.124], [3.77, 2.872, 13.644], [7.04, 8.724, 5.878], [5.8, 2.362, 16.798], [6.66, 0.122, 14.603], [8.46, 1.379, 8.06], [5.623, 2.917, 9.585], [10.459, 1.942, 12.432], [4.424, 7.41, 6.625], [7.034, 6.947, 13.03], [5.634, 8.903, 5.074], [6.13, 4.121, 12.343], [5.466, 0.344, 13.55], [9.16, 6.843, 7.418], [8.917, 5.226, 5.367], [3.025, 1.633, 9.703], [7.838, 7.501, 9.748], [3.354, 1.25, 6.556], [6.888, 8.104, 7.4], [6.042, 7.142, 14.38], [7.098, 3.296, 5.783], [4.581, 2.198, 6.044], [8.854, 0.055, 7.21], [2.437, 2.187, 13.022], [6.11, 1.353, 9.525], [1.863, 7.658, 7.502], [5.699, 9.264, 10.139], [6.864, 3.682, 13.797], [0.967, 1.968, 13.703], [8.114, 7.74, 5.132], [9.201, 0.164, 21.935], [6.842, 0.425, 16.516], [8.393, 3.692, 18.282], [6.392, 0.161, 21.986], [9.202, 3.666, 21.933], [7.927, 7.034, 18.232], [1.462, 1.912, 20.174], [3.957, 7.162, 21.936], [5.279, 7.289, 18.131], [0.685, 2.252, 17.27], [1.341, 7.015, 16.734], [-0.004, 8.911, 21.562], [8.235, 2.01, 16.183], [4.145, 1.783, 17.825], [3.952, 0.169, 21.931], [3.228, 3.672, 18.188], [7.829, 0.163, 20.463], [8.009, 0.263, 18.325], [3.993, 5.412, 19.977], [2.768, 7.148, 18.368], [9.208, 7.164, 21.936], [3.436, 3.83, 14.872], [9.855, 7.616, 16.085], [3.949, 3.666, 21.937], [6.391, 3.662, 21.987], [3.987, 1.919, 19.977], [7.039, 3.7, 15.76], [5.246, 5.413, 21.562], [6.465, 7.229, 16.51], [2.581, 3.664, 20.461], [9.366, 1.847, 17.853], [9.313, 5.514, 17.89], [4.163, 5.543, 17.859], [6.712, 1.913, 20.173], [-0.001, 5.413, 21.558], [0.696, 3.221, 14.692], [7.552, 8.945, 16.546], [10.282, -0.109, 17.422], [0.813, 6.153, 14.671], [9.238, 1.912, 19.979], [1.918, 3.712, 16.184], [1.472, 0.364, 16.462], [7.829, 3.663, 20.462], [3.883, 8.892, 17.795], [9.241, 8.911, 19.978], [1.142, 3.663, 21.984], [8.431, 5.318, 15.95], [9.199, 8.744, 17.778], [1.142, 0.162, 21.99], [6.398, 7.164, 21.988], [6.715, 8.912, 20.17], [5.241, 1.913, 21.56], [6.381, 5.697, 12.23], [2.172, 8.916, 16.542], [6.717, 5.414, 20.176], [5.249, 8.911, 21.561], [1.465, 8.913, 20.174], [3.992, 8.91, 19.979], [0.062, 7.255, 18.348], [9.242, 5.414, 19.976], [5.216, -0.003, 17.654], [2.584, 7.164, 20.462], [2.578, 0.163, 20.463], [2.774, 0.183, 18.345], [2.938, 1.761, 16.289], [1.468, 5.415, 20.168], [2.87, 5.673, 16.408], [10.492, 1.912, 21.562], [2.931, 7.442, 14.03], [7.834, 7.163, 20.464], [1.148, 7.161, 21.985], [0.528, 5.025, 17.088], [6.892, 8.242, 10.641], [5.846, 5.17, 16.692], [8.506, 6.638, 13.558], [0.9, 0.616, 14.605], [4.136, 9.1, 9.936], [4.483, 8.12, 14.307], [9.53, 6.367, 14.86], [0.511, 4.256, 11.238], [4.776, 8.374, 16.034]]}, "run_times": ["melt and quench of 2 cells with the learned potential PET-MAD, 64 runs (153 atoms): 2,022 to 5,559 s each on 4 vCPUs (AMD EPYC, Intel Xeon).", "r²SCAN relaxation, 128 runs (153 atoms): 87 to 717 s each on 16 vCPUs (AMD EPYC, Intel Xeon).", "HSE06 single point, 4 runs (153 atoms): 352 to 826 s each on 16 vCPUs (AMD EPYC, Intel Xeon)."]}